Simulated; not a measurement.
{"series": "Core levels of the products of the adsorption of AlMe3 on bare oxides", "what_changes": "the oxide", "about": "These values are gathered from the members' own records, and the series may have further members that aren't given here. A pair of members is compared in the methods that have both. The methods disagree on it if two put it in opposite orders, each by more than any stated margin, and it's otherwise too close to tell if one is within that margin. Signs are counted likewise. A percentage is null where the mean size is within the margin. Agreement between methods doesn't show that they're right.", "quantities": [{"quantity": "Al 2p3/2 binding energy from the clean face's vacuum level, in eV", "methods_and_checks": ["Plane-wave PAW DFT in VASP 6.6.1, as the difference of total energies with and without a core hole, corrected on a surface for the hole's periodic images. Each functional takes the same structure, which r²SCAN+rVV10 in our DFT code relaxed, mostly from a learned potential's proposal. Each element's binding energies are tied to one measured line, so the functionals' agreement on their size shows little, and it's their changes between members that test them. The runs have a frozen core, and on our test molecules r²SCAN's 2p shifts of Al, Si, P and S were on average 6 to 7% larger than all-electron PySCF's, by up to 0.6 eV, and some metals' were off by as large a share or more. A small shift whose initial- and final-state parts nearly cancel can be off by a larger one. A member with unlike atoms of an element gives the sort that its note names. Unless the quantity names an element, that atom can be of another element from one member to the next, as the one that binds comes first. Outside metals each face has its own zero, its vacuum level, so a change of binding energy between faces includes that of their potentials, and spectra wouldn't show it as it stands. Members can differ in their site and coverage, and their own records have the known errors."], "members": [{"member": "bare α-Al₂O₃(0001)", "note": "2p3/2 of Al in CH3Al, bonded to C, and to 3 O of the surface; its sort is unchecked against measurements", "r²SCAN": 78.87, "HSE06": 78.8, "PBEsol": 78.74}, {"member": "bare Cu₂O(111)", "note": "2p3/2 of Al in CH3Al, bonded to C, and to 3 O of the surface; its own record has a doubt; its sort is unchecked against measurements", "r²SCAN": 78.47, "HSE06": 78.44, "PBEsol": 78.35}, {"member": "bare β-Ga₂O₃(010)", "note": "2p3/2 of Al in C2H6Al, bonded to 2 C, and to 2 O of the surface; its sort is unchecked against measurements", "r²SCAN": 80.11, "HSE06": 80.08, "PBEsol": 79.94}], "agreement": {"margin": 0.1, "all methods": {"on_each_member's_sign": {"agree": 3, "disagree": 0}, "on_each_pair's_order": {"agree": 3, "disagree": 0}}, "HSE06 against r²SCAN": {"on_each_member's_sign": {"agree": 3, "disagree": 0}, "on_each_pair's_order": {"agree": 3, "disagree": 0}, "mean_difference": -0.0433, "mean_absolute_difference_as_percent_of_the_mean_size": 0.1, "mean_absolute_difference_in_changes_between_members_as_percent_of_their_mean_size": 2.4}, "PBEsol against r²SCAN": {"on_each_member's_sign": {"agree": 3, "disagree": 0}, "on_each_pair's_order": {"agree": 3, "disagree": 0}, "mean_difference": -0.14, "mean_absolute_difference_as_percent_of_the_mean_size": 0.2, "mean_absolute_difference_in_changes_between_members_as_percent_of_their_mean_size": 3.0}}}, {"quantity": "shift from free AlMe3's Al bonded to 3 C, in eV", "methods_and_checks": ["Plane-wave PAW DFT in VASP 6.6.1, as the difference of total energies with and without a core hole, corrected on a surface for the hole's periodic images. Each functional takes the same structure, which r²SCAN+rVV10 in our DFT code relaxed, mostly from a learned potential's proposal. Each element's binding energies are tied to one measured line, so the functionals' agreement on their size shows little, and it's their changes between members that test them. The runs have a frozen core, and on our test molecules r²SCAN's 2p shifts of Al, Si, P and S were on average 6 to 7% larger than all-electron PySCF's, by up to 0.6 eV, and some metals' were off by as large a share or more. A small shift whose initial- and final-state parts nearly cancel can be off by a larger one. A member with unlike atoms of an element gives the sort that its note names. Unless the quantity names an element, that atom can be of another element from one member to the next, as the one that binds comes first. Outside metals each face has its own zero, its vacuum level, so a change of binding energy between faces includes that of their potentials, and spectra wouldn't show it as it stands. Members can differ in their site and coverage, and their own records have the known errors."], "members": [{"member": "bare α-Al₂O₃(0001)", "note": "2p3/2 of Al in CH3Al, bonded to C, and to 3 O of the surface; counted from free AlMe3's Al bonded to 3 C; its sort is unchecked against measurements", "r²SCAN": -0.47, "HSE06": -0.5, "PBEsol": -0.58}, {"member": "bare Cu₂O(111)", "note": "2p3/2 of Al in CH3Al, bonded to C, and to 3 O of the surface; counted from free AlMe3's Al bonded to 3 C; its own record has a doubt; its sort is unchecked against measurements", "r²SCAN": -0.87, "HSE06": -0.87, "PBEsol": -0.96}, {"member": "bare β-Ga₂O₃(010)", "note": "2p3/2 of Al in C2H6Al, bonded to 2 C, and to 2 O of the surface; counted from free AlMe3's Al bonded to 3 C; its sort is unchecked against measurements", "r²SCAN": 0.77, "HSE06": 0.78, "PBEsol": 0.62}], "agreement": {"margin": 0.1, "all methods": {"on_each_member's_sign": {"agree": 3, "disagree": 0}, "on_each_pair's_order": {"agree": 3, "disagree": 0}}, "HSE06 against r²SCAN": {"on_each_member's_sign": {"agree": 3, "disagree": 0}, "on_each_pair's_order": {"agree": 3, "disagree": 0}, "mean_difference": -0.00667, "mean_absolute_difference_as_percent_of_the_mean_size": 1.9, "mean_absolute_difference_in_changes_between_members_as_percent_of_their_mean_size": 2.4}, "PBEsol against r²SCAN": {"on_each_member's_sign": {"agree": 3, "disagree": 0}, "on_each_pair's_order": {"agree": 3, "disagree": 0}, "mean_difference": -0.117, "mean_absolute_difference_as_percent_of_the_mean_size": 16.6, "mean_absolute_difference_in_changes_between_members_as_percent_of_their_mean_size": 3.7}}}, {"quantity": "C 1s binding energy from the clean face's vacuum level, in eV", "methods_and_checks": ["Plane-wave PAW DFT in VASP 6.6.1, as the difference of total energies with and without a core hole, corrected on a surface for the hole's periodic images. Each functional takes the same structure, which r²SCAN+rVV10 in our DFT code relaxed, mostly from a learned potential's proposal. Each element's binding energies are tied to one measured line, so the functionals' agreement on their size shows little, and it's their changes between members that test them. The runs have a frozen core, and on our test molecules r²SCAN's 2p shifts of Al, Si, P and S were on average 6 to 7% larger than all-electron PySCF's, by up to 0.6 eV, and some metals' were off by as large a share or more. A small shift whose initial- and final-state parts nearly cancel can be off by a larger one. A member with unlike atoms of an element gives the sort that its note names. Unless the quantity names an element, that atom can be of another element from one member to the next, as the one that binds comes first. Outside metals each face has its own zero, its vacuum level, so a change of binding energy between faces includes that of their potentials, and spectra wouldn't show it as it stands. Members can differ in their site and coverage, and their own records have the known errors."], "members": [{"member": "bare α-Al₂O₃(0001)", "note": "1s of C in CH3, bonded to 3 H, and to Al of the surface; its sort is unchecked against measurements", "r²SCAN": 287.63, "HSE06": 287.65, "PBEsol": 287.79}, {"member": "bare Cu₂O(111)", "note": "1s of C in CH3, bonded to 3 H, and to O of the surface; its own record has a doubt; its sort is unchecked against measurements. Its energy was slow to settle, probably as electrons drifted into a level that the hole pulls down, so every functional's value may include some or all of that transfer.", "r²SCAN": 291.22, "HSE06": 291.3, "PBEsol": 291.12}, {"member": "bare β-Ga₂O₃(010)", "note": "1s of C in C2H6Al, bonded to 3 H and Al, and to Ga of the surface; its sort is unchecked against measurements", "r²SCAN": 290.64, "HSE06": 290.67, "PBEsol": 290.69}], "agreement": {"margin": 0.1, "all methods": {"on_each_member's_sign": {"agree": 3, "disagree": 0}, "on_each_pair's_order": {"agree": 3, "disagree": 0}}, "HSE06 against r²SCAN": {"on_each_member's_sign": {"agree": 3, "disagree": 0}, "on_each_pair's_order": {"agree": 3, "disagree": 0}, "mean_difference": 0.0433, "mean_absolute_difference_as_percent_of_the_mean_size": 0.0, "mean_absolute_difference_in_changes_between_members_as_percent_of_their_mean_size": 1.7}, "PBEsol against r²SCAN": {"on_each_member's_sign": {"agree": 3, "disagree": 0}, "on_each_pair's_order": {"agree": 3, "disagree": 0}, "mean_difference": 0.0367, "mean_absolute_difference_as_percent_of_the_mean_size": 0.0, "mean_absolute_difference_in_changes_between_members_as_percent_of_their_mean_size": 7.2}}}, {"quantity": "shift from free AlMe3's C bonded to 3 H and Al, in eV", "methods_and_checks": ["Plane-wave PAW DFT in VASP 6.6.1, as the difference of total energies with and without a core hole, corrected on a surface for the hole's periodic images. Each functional takes the same structure, which r²SCAN+rVV10 in our DFT code relaxed, mostly from a learned potential's proposal. Each element's binding energies are tied to one measured line, so the functionals' agreement on their size shows little, and it's their changes between members that test them. The runs have a frozen core, and on our test molecules r²SCAN's 2p shifts of Al, Si, P and S were on average 6 to 7% larger than all-electron PySCF's, by up to 0.6 eV, and some metals' were off by as large a share or more. A small shift whose initial- and final-state parts nearly cancel can be off by a larger one. A member with unlike atoms of an element gives the sort that its note names. Unless the quantity names an element, that atom can be of another element from one member to the next, as the one that binds comes first. Outside metals each face has its own zero, its vacuum level, so a change of binding energy between faces includes that of their potentials, and spectra wouldn't show it as it stands. Members can differ in their site and coverage, and their own records have the known errors."], "members": [{"member": "bare α-Al₂O₃(0001)", "note": "1s of C in CH3, bonded to 3 H, and to Al of the surface; counted from free AlMe3's C bonded to 3 H and Al; its sort is unchecked against measurements", "r²SCAN": -1.83, "HSE06": -1.83, "PBEsol": -1.76}, {"member": "bare Cu₂O(111)", "note": "1s of C in CH3, bonded to 3 H, and to O of the surface; counted from free AlMe3's C bonded to 3 H and Al; its own record has a doubt; its sort is unchecked against measurements. Its energy was slow to settle, probably as electrons drifted into a level that the hole pulls down, so every functional's value may include some or all of that transfer.", "r²SCAN": 1.76, "HSE06": 1.82, "PBEsol": 1.58}, {"member": "bare β-Ga₂O₃(010)", "note": "1s of C in C2H6Al, bonded to 3 H and Al, and to Ga of the surface; counted from free AlMe3's C bonded to 3 H and Al; its sort is unchecked against measurements", "r²SCAN": 1.19, "HSE06": 1.19, "PBEsol": 1.14}], "agreement": {"margin": 0.1, "all methods": {"on_each_member's_sign": {"agree": 3, "disagree": 0}, "on_each_pair's_order": {"agree": 3, "disagree": 0}}, "HSE06 against r²SCAN": {"on_each_member's_sign": {"agree": 3, "disagree": 0}, "on_each_pair's_order": {"agree": 3, "disagree": 0}, "mean_difference": 0.02, "mean_absolute_difference_as_percent_of_the_mean_size": 1.3, "mean_absolute_difference_in_changes_between_members_as_percent_of_their_mean_size": 1.7}, "PBEsol against r²SCAN": {"on_each_member's_sign": {"agree": 3, "disagree": 0}, "on_each_pair's_order": {"agree": 3, "disagree": 0}, "mean_difference": -0.0533, "mean_absolute_difference_as_percent_of_the_mean_size": 6.3, "mean_absolute_difference_in_changes_between_members_as_percent_of_their_mean_size": 7.0}}}, {"quantity": "shift from the substrate's own line, of a surface atom that the species has changed, in eV", "methods_and_checks": ["Plane-wave PAW DFT in VASP 6.6.1, as the difference of total energies with and without a core hole, corrected on a surface for the hole's periodic images. Each functional takes the same structure, which r²SCAN+rVV10 in our DFT code relaxed, mostly from a learned potential's proposal. Each element's binding energies are tied to one measured line, so the functionals' agreement on their size shows little, and it's their changes between members that test them. The runs have a frozen core, and on our test molecules r²SCAN's 2p shifts of Al, Si, P and S were on average 6 to 7% larger than all-electron PySCF's, by up to 0.6 eV, and some metals' were off by as large a share or more. A small shift whose initial- and final-state parts nearly cancel can be off by a larger one. A member with unlike atoms of an element gives the sort that its note names. Unless the quantity names an element, that atom can be of another element from one member to the next, as the one that binds comes first. Outside metals each face has its own zero, its vacuum level, so a change of binding energy between faces includes that of their potentials, and spectra wouldn't show it as it stands. Members can differ in their site and coverage, and their own records have the known errors."], "members": [{"member": "bare α-Al₂O₃(0001)", "note": "1s of surface O bonded to 3 Al, and to Al of the species; its sort is unchecked against measurements", "r²SCAN": 0.76, "HSE06": 0.77, "PBEsol": 0.72}, {"member": "bare Cu₂O(111)", "note": "1s of surface O bonded to Cu, and to C and Al of the species; the mean of 1 at 0.72 and 1 at 1.13 in r²SCAN; its own record has a doubt; its sort is unchecked against measurements", "r²SCAN": 0.92, "HSE06": 0.97, "PBEsol": 0.75}, {"member": "bare β-Ga₂O₃(010)", "note": "2p3/2 of surface Ga bonded to 3 O, and to C of the species; its sort is unchecked against measurements", "r²SCAN": -0.25, "HSE06": -0.31, "PBEsol": -0.17}], "agreement": {"margin": 0.1, "all methods": {"on_each_member's_sign": {"agree": 3, "disagree": 0}, "on_each_pair's_order": {"agree": 2, "disagree": 0, "too_close_to_tell": 1}}, "HSE06 against r²SCAN": {"on_each_member's_sign": {"agree": 3, "disagree": 0}, "on_each_pair's_order": {"agree": 3, "disagree": 0}, "mean_difference": 0.0, "mean_absolute_difference_as_percent_of_the_mean_size": 6.2, "mean_absolute_difference_in_changes_between_members_as_percent_of_their_mean_size": 9.4}, "PBEsol against r²SCAN": {"on_each_member's_sign": {"agree": 3, "disagree": 0}, "on_each_pair's_order": {"agree": 2, "disagree": 0, "too_close_to_tell": 1}, "mean_difference": -0.0433, "mean_absolute_difference_as_percent_of_the_mean_size": 15.0, "mean_absolute_difference_in_changes_between_members_as_percent_of_their_mean_size": 21.4}}}]}